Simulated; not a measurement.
{"formula": "SrSn4Se6", "space_group": "P1", "property": "orbital make-up of the electronic states", "method": {"name": "r²SCAN+rVV10, with Löwdin's projections of the states", "program": "our DFT code", "known_error": "In our tests on 61 crystals, our DFT code and VASP agreed within 0.05 eV on a centre and 1 point on a share nine times in ten, but another choice of orbitals often changes a share by 10 to 60% of itself, and typically moves a centre by 0.1 eV, or by 0.3 for an early metal's d and 0.7 for a metal's p."}, "notes": ["Our DFT code projects the states on free atoms' orbitals, made orthogonal by Löwdin's method, and our own script averages over energy, so counts and shares are approximate.", "A shell's centre is the mean energy of the middle 80% of its filled states, over all its element's atoms, and its marks are the means around their 10% and 90% points. Its count includes its share of the bonds, so a formally empty shell has one too.", "Energies are from the valence-band top, and states are counted down to −17 eV. A shell may have gaps between its marks, so its centre is a mean and needn't be a level. Weight in a distant band can pull a mark far out, and the centre too.", "The shares of the highest filled and the lowest empty state are means over any states that are degenerate with them. Those within 0.3 eV can differ, since a flatter band nearby can outweigh that state.", "The rest of the states lies in shells that aren't named, such as most elements' outer s, or in no orbital, as between the atoms. Most metals' empty p shells aren't projected on, so their neighbours' counts and shares take in part of that weight.", "The empty d shell of Sr is projected on for the shares, and not for the counts.", "The d shell of Sr is wide enough to take in part of the neighbours' states, so its weight in the filled states can be too high.", "These states are calculated without spin–orbit coupling, which would split Se 4p and Sn 5p."], "caution": "The crystal's structure or ground state is in some doubt; see the notes after the results.", "structure": {"cell": {"a": 6.179, "b": 6.301, "c": 9.284, "alpha": 73.21, "beta": 72.16, "gamma": 77.13}, "sites": [["Sr", "1a", 0, 0, 0], ["Sn", "1a", 0.3205, 0.7308, 0.3379], ["Sn", "1a", 0.4129, 0.2918, 0.6965], ["Sn", "1a", 0.8145, 0.6858, 0.7614], ["Sn", "1a", 0.9607, 0.3445, 0.3139], ["Se", "1a", 0.046, 0.496, 0.9907], ["Se", "1a", 0.2864, 0.7515, 0.6184], ["Se", "1a", 0.4747, 0.9706, 0.0785], ["Se", "1a", 0.5002, 0.3148, 0.3724], ["Se", "1a", 0.8498, 0.2819, 0.6992], ["Se", "1a", 0.8911, 0.7723, 0.3525]], "relaxed_in": "r²SCAN+rVV10", "starting_structure": "a calculated one from the Alexandria database"}, "values": {"filled_shells": {"Sn 5s": {"electrons_per_atom": 1.7, "centre_eV": -6.11, "lower_mark_eV": -10.2, "upper_mark_eV": -1.1}, "Sn 5p": {"electrons_per_atom": 1.9, "centre_eV": null, "lower_mark_eV": null, "upper_mark_eV": -1.1}, "Se 4p": {"electrons_per_atom": 4.6, "centre_eV": -2.44, "lower_mark_eV": -5.5, "upper_mark_eV": -0.9}}, "shares_within_0.3_eV_of_the_valence_band_top_percent": {"Se 4p": 55, "Sn 5s": 23, "Sn 5p": 18, "Sr 4d": 1, "the rest": 2}, "shares_within_0.3_eV_of_the_conduction_band_bottom_percent": {"Se 4p": 38, "Sn 5p": 28, "Sn 5s": 23, "Sr 4d": 2, "the rest": 8}, "shares_of_the_highest_filled_state_percent": {"Se 4p": 52, "Sn 5s": 29, "Sn 5p": 16, "Sr 4d": 1, "the rest": 2}, "shares_of_the_lowest_empty_state_percent": {"Sn 5p": 42, "Se 4p": 26, "Sn 5s": 21, "Sr 4d": 2, "the rest": 9}}, "ground_state": {"method": "r²SCAN+rVV10", "program": "our DFT code", "energy_above_hull_meV_per_atom": 90, "magnetic_order": "none"}, "notes_on_the_results": {"notes": ["Part of Sn 5p lies far down, among the s bands, which pull its lower mark down to −12.8 eV, and can pull its centre too, which comes out at −4.04 eV, so neither is given as a value.", "The remaining notes are on the crystal's structure and ground state.", "At its size, the gap in r²SCAN+rVV10 is typically 20 to 40% too narrow, by our tests, and can be under half the real one."]}, "run_times": {"this_property": ["Our DFT code, r²SCAN+rVV10 single point with density of states, 2 runs (11 atoms, 75 k-points, 700-point k-mesh for the density of states): 1.8 to 1.9 min each on 16 vCPUs (AMD EPYC).", "Of these, the runs added for the analysis of the shells (methods run: r²SCAN+rVV10) used 29 vCPU-minutes.", "Of these, the runs added for the analysis of the band edges (methods run: r²SCAN+rVV10) used 30 vCPU-minutes.", "A calculation may also rest on runs that weren't added for it."]}}